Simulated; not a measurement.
{"formula": "Tl4Ta2S11", "space_group": "P-1", "property": "relaxed structure and ground state", "method": {"name": "LAK", "program": "VASP 6.6.1", "in_general": "The crystal is relaxed with density functional theory in VASP, a plane-wave PAW code, using LAK, a meta-GGA functional, with spin. DFT starts from a learned potential's guess (PET-MAD or PET-OMat) where that lies near the starting structure, and from the starting structure too where the guess goes far. A few collinear magnetic orders are tried wherever a moment survives, and the relaxation keeps the starting symmetry unless such an order lowers it. All this is at 0 K, for perfectly ordered crystals, without zero-point energy, spin–orbit coupling, a Hubbard U or long-range dispersion forces. VASP gives the energies, forces and stresses, and our own optimiser moves the atoms and the cell, with the stress corrected for the finite cutoff.", "caveats": ["Spin–orbit coupling, which is left out, may narrow this gap. In our tests on 202 insulators with thallium, pooled over methods from PBE and r²SCAN to hybrids and G₀W₀, it took 0.15 eV off the gap in the median, and up to 1.0."]}, "structure": {"cell": {"a": 8.132, "b": 9.117, "c": 13.689, "alpha": 71.97, "beta": 88.71, "gamma": 85.55}, "sites": [["Tl", "2i", -0.0113, 0.2803, 0.3843], ["Tl", "2i", 0.2532, 0.5811, 0.9157], ["Tl", "2i", 0.2772, 0.0385, 0.9269], ["Tl", "2i", 0.4354, 0.2345, 0.5281], ["Ta", "2i", 0.166, 0.8912, 0.3091], ["Ta", "2i", 0.3764, 0.6357, 0.195], ["S", "2i", 0.0194, 0.3151, 0.6179], ["S", "2i", 0.0834, 0.931, 0.7528], ["S", "2i", 0.1086, 0.5668, 0.1519], ["S", "2i", 0.1132, 0.8013, 0.1318], ["S", "2i", 0.1348, 0.1369, 0.1692], ["S", "2i", 0.2296, 0.9611, 0.4495], ["S", "2i", 0.2261, 0.6041, 0.3874], ["S", "2i", 0.3994, 0.5088, 0.6877], ["S", "2i", 0.4544, 0.3561, 0.2567], ["S", "2i", 0.4523, 0.8666, 0.2432], ["S", "2i", 0.4953, 0.2963, 0.9626]], "relaxed_in": "LAK", "starting_structure": "a measured one from the Crystallography Open Database", "before_relaxation": {"space_group": "P-1", "cell": {"a": 7.837, "b": 8.902, "c": 13.176, "alpha": 72.69, "beta": 88.74, "gamma": 85.67}, "sites": [["Tl", "2i", 0.0016, 0.2809, 0.382], ["Tl", "2i", 0.249, 0.5836, 0.9148], ["Tl", "2i", 0.2805, 0.0342, 0.9317], ["Tl", "2i", 0.4362, 0.2377, 0.5264], ["Ta", "2i", 0.1626, 0.8912, 0.3095], ["Ta", "2i", 0.3792, 0.6347, 0.1955], ["S", "2i", 0.027, 0.3195, 0.6167], ["S", "2i", 0.0966, 0.9327, 0.7501], ["S", "2i", 0.104, 0.5601, 0.1519], ["S", "2i", 0.107, 0.8018, 0.13], ["S", "2i", 0.1286, 0.1423, 0.1677], ["S", "2i", 0.2274, 0.9607, 0.4554], ["S", "2i", 0.2299, 0.5995, 0.3903], ["S", "2i", 0.3858, 0.5087, 0.6865], ["S", "2i", 0.4588, 0.3504, 0.2578], ["S", "2i", 0.4595, 0.8722, 0.243], ["S", "2i", 0.4888, 0.2976, 0.967]]}}, "values": {"volume_Å3_per_atom": 28.3, "density_g_per_cm3": 5.29, "formation_energy_eV_per_atom": -0.737, "band_gap_eV": 1.92, "least_direct_gap_eV": 1.97, "magnetic_order": "none"}, "measured": ["Measured at an unlisted temperature: a = 7.837 Å, b = 8.902 Å, c = 13.176 Å, α = 72.69°, β = 88.74° and γ = 85.67° (Teske and Bensch, Zeitschrift für anorganische und allgemeine Chemie 627, 385, 2001; COD 1535383). The relaxed volume is 9.9% larger. In the measured cell, the relaxed fractional coordinates put every atom within 0.11 Å of its measured place."], "notes_on_the_results": {"notes": ["Relaxed Tl₄Ta₂S₁₁: space group P-1, 34 atoms in the primitive cell, 28.30 Å³ per atom, 5.29 g/cm³", "Neighbours: Tl1 has 9 S at 3.17 to 3.71 Å [1 more S at 3.93 Å]. Tl2 has 7 S at 3.04 to 3.58 Å [1 more S at 3.87 Å]. Tl3 has 6 S at 3.13 to 3.40 Å [1 more S at 3.83 Å]. Tl4 has 8 S at 3.11 to 3.67 Å [1 more S at 3.79 Å]. Ta1 has 7 S (6 at 2.29 to 2.52 and 1 at 2.84 Å) [distorted TaS₇ pentagonal bipyramid]. Ta2 has 7 S at 2.30 to 2.82 Å [distorted TaS₇ pentagonal bipyramid]. S1, S2, S3 and S8 have 1 S at 2.07 to 2.09 Å, 1 Ta at 2.45 to 2.48 Å (S–S–Ta 64 to 67°) and 3 Tl at 3.17 to 3.68 Å. S4 has 1 S at 2.07 Å, 2 Ta at 2.53 and 2.84 Å and 2 Tl at 3.29 and 3.40 Å. S5 has 1 S at 2.09 Å, 1 Ta at 2.45 Å (S–S–Ta 66°) and 1 Tl at 3.71 Å. S6 and S11 have 1 Ta at 2.29 to 2.30 Å and 4 Tl at 3.04 to 3.54 Å. S7 has 1 S at 2.07 Å, 2 Ta at 2.52 and 2.82 Å and 3 Tl (1 at 3.59, 1 at 3.63 and 1 at 3.66 Å). S9 has 1 S at 2.09 Å, 1 Ta at 2.46 Å (S–S–Ta 65°) and 2 Tl at 3.27 and 3.54 Å. S10 has 2 Ta at 2.50 and 2.52 Å (89° apart) and 2 Tl at 3.11 and 3.13 Å. The shortest Ta–Ta distance is 3.51 Å and Tl–Ta 3.87 Å.", "Formation energy: −0.737 eV per atom, from hcp Tl (space group P6_3/mmc), bcc Ta (space group Im-3m) and orthorhombic S₈ (space group Fddd).", "Magnetism: no moments survive from a start with parallel spins.", "Band gap (LAK): 1.92 eV, indirect, from a point near k = (−0.18, 0.21, 0.05) to a point near k = (−0.26, 0.44, 0.56). At their nearest, the two edges' k-points lie 0.26 Å⁻¹ apart. The least direct gap is 1.97 eV, at a point near k = (0.17, −0.21, 0). Spin–orbit coupling, which is left out, may narrow this gap. In our tests on 202 insulators with thallium, pooled over methods from PBE and r²SCAN to hybrids and G₀W₀, it took 0.15 eV off the gap in the median, and up to 1.0. Here k is in the reciprocal axes of the conventional cell."]}, "run_times": {"this_calculation": ["The learned potential PET-MAD, first guess at the structure, which DFT may not use (34 atoms): 15 s on 4 vCPUs (Intel Xeon).", "VASP, LAK single point (34 atoms, 8 k-points, spin-polarised, light settings): 12 min on 16 vCPUs (AMD EPYC).", "The learned potential PET-OMat, finite-difference Hessian to precondition DFT's relaxation, 2 runs (34 atoms): 12 to 19 s each on 4 vCPUs (Intel Xeon).", "VASP, LAK relaxation (34 atoms, 8 k-points, 8 steps): 34 min on 16 vCPUs (Intel Xeon).", "VASP, LAK relaxation (34 atoms, 24 k-points, 4 steps): 72 min on 32 vCPUs (AMD EPYC).", "VASP, LAK single point with band energies (34 atoms, 18 k-points, bands at 136 k-points): 1.7 h on 16 vCPUs (AMD EPYC).", "Together these used 78 vCPU-hours."]}}